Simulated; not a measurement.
{"formula": "La5YN4", "space_group": "C2/m", "property": "electric field gradients and quadrupole couplings", "method": {"name": "r²SCAN", "program": "dft", "known_error": "These runs use the DFT code's usual PAW data, as the ground state did."}, "notes": ["The gradients are for atoms at rest. Vzz is the tensor's principal value of largest size. A coupling is the size of eQVzz/h, for the isotope's tabulated quadrupole moment Q (Stone, IAEA, INDC(NDS)-0833, 2021). A site's number counts its element's sites in the structure's order.", "At La1, La2, La3 and Y, a coarser mesh of k-points may change the gradient by up to a quarter, or by 0.04 × 10²¹ V/m² where it is small.", "The gradients are those of the magnetic state, whose order, uneven filling of the orbitals or slight distortion can give a site a gradient or an asymmetry that the structure's symmetry forbids. Where it makes a site's atoms differ, the largest is given. An NQR line leaves out the hyperfine field of that order, which would split it."], "caution": "Some of these results are doubtful; see the notes after them.", "values": {"sites": {"La1": {"Vzz_1e21_V_per_m2": 30.6, "asymmetry": 0.29, "isotope": "139La", "quadrupole_coupling_size_MHz": 153, "highest_NQR_line_MHz": 32.4}, "La2": {"Vzz_1e21_V_per_m2": 11.7, "asymmetry": 0.97, "isotope": "139La", "quadrupole_coupling_size_MHz": 58.1, "highest_NQR_line_MHz": 11.2}, "La3": {"Vzz_1e21_V_per_m2": -8.05, "asymmetry": 0.49, "isotope": "139La", "quadrupole_coupling_size_MHz": 40.1, "highest_NQR_line_MHz": 8.38}, "Y": {"Vzz_1e21_V_per_m2": 1.47, "asymmetry": 0.92}, "N1": {"Vzz_1e21_V_per_m2": 1.14, "asymmetry": 0.44, "Vzz_axis": "towards a neighbouring Y", "isotope": "14N", "quadrupole_coupling_size_MHz": 0.564, "highest_NQR_line_MHz": 0.485}, "N2": {"Vzz_1e21_V_per_m2": -1.62, "asymmetry": 0.08, "Vzz_axis": "towards a neighbouring La", "isotope": "14N", "quadrupole_coupling_size_MHz": 0.802, "highest_NQR_line_MHz": 0.618}}}, "structure": {"cell": {"a": 16.111, "b": 3.639, "c": 7.586, "beta": 102.3}, "sites": [["La", "2a", 0, 0, 0], ["La", "4i", 0.338, 0, 0.6533], ["La", "4i", 0.3457, 0, 0.2001], ["Y", "2c", 0, 0, 0.5], ["N", "4i", 0.1573, 0, 0.5747], ["N", "4i", 0.5001, 0, 0.2692]], "relaxed_in": "r²SCAN", "starting_structure": "a calculated one from the Alexandria database"}, "ground_state": {"method": "r²SCAN", "program": "dft", "energy_above_hull_meV_per_atom": 65, "magnetic_order": "ferromagnetic", "kind_of_order_is_decided_in_this_method": false}, "notes_on_the_results": {"notes": ["Where the asymmetry is near 1, Vzz's sign and axis say little.", "The remaining notes are on the crystal's structure and ground state.", "The magnetic order is undecided, since no order with opposed spins was tried. DFT often gives a metal weak moments that the real one lacks, so this one's may not be real."]}, "run_times": {"this_property": ["r²SCAN single point with electric field gradients (10 atoms, 2,160 k-points, spin-polarised): 7.8 min on 16 vCPUs (Intel Xeon).", "r²SCAN single point with electric field gradients on a coarser k-mesh as a check (10 atoms, 972 k-points, spin-polarised): 11 min on 16 vCPUs (Intel Xeon).", "Together these used 5.0 vCPU-hours."]}}